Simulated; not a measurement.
{"property": "hyperfine couplings of a paramagnetic defect, as ESR and ENDOR would see them", "host": "β-Si₃N₄", "formula": "Si3N4", "defect": "Al on a site of Si next to C on a site of N", "symbol": "Al_Si–C_N", "charge": 1, "spin_S": "1/2", "lies_on": "site 1 of N's 2 kinds (3 Si at a mean 1.73 Å in the crystal)", "method": "Every coupling is calculated by DFT, and not measured, in the plane-wave PAW program VASP 6.6.1 (a patched build), with the tensors as in Szász, Hornos, Marsman and Gali (Phys. Rev. B 88, 075202). Each is under its method's name: the screened hybrid HSE06; DD-PBE0, an unscreened hybrid with a share of 1/ε∞ = 0.248 of exact exchange (with ε∞ from r²SCAN in our DFT code); the meta-GGA r²SCAN; or the GGA PBEsol. With less exact exchange a trapped carrier tends to spread further. The cell has 168 sites, on r²SCAN's lattice from our DFT code, with the Γ point alone, a cutoff of 400 eV and the PAW files Al_GW, C, N and Si_GW. The starting structure and the spin came from an earlier search over sites, shapes and spins, in r²SCAN and HSE06 in our DFT code. HSE06 relaxed it at that spin, aiming at forces under 0.05 eV/Å. Each method was then made self-consistent at that one structure and spin, from HSE06's orbitals. The contact term includes VASP's perturbative term for the core's polarisation at C and N, which VASP finds with a GGA's potential in every method. It leaves out the frozen core's polarisation at Al and Si. The calculation is scalar-relativistic, with no spin–orbit coupling, and so has no g shift and no orbital term. It has no vibrations either. Nuclear spins, moments and abundances are from EasySpin's table, after Stone (IAEA INDC(NDS)-0658 and 0650).", "lab_check": "For nuclei other than transition-metal guests' own, the method passed its check against 73 measured couplings of 45 centres: HSE06's median error in a coupling's size was 7%, with 65 within 30%. DD-PBE0's was 7%, r²SCAN's 10% and PBEsol's 19%. HSE06's median error in 16 measured quadrupole couplings' sizes was 8%, and 58 of 71 centres had the point group of their source's model. Signs weren't checked, and many of the measured values were read from abstracts or from others' tables. Another 8 measured centres have no finished calculation.", "known_error": "In tests in HSE06 on a few centres, the largest coupling of the atom with the most spin changed by up to 7% in a cell twice as large (5 centres, in SiC, AlN, Si₃N₄ and HfO₂), by up to 3% with a higher cutoff and finer grids (9 centres), and by under 1% when relaxed further (10). In the first two of those tests, weaker couplings changed by up to 11% and 6%. All of those were at the Γ point. For five more centres in smaller cells of InGaZnO₄, In₂O₃ and ZnO, three of them at a mean-value point, the higher cutoff and finer grids changed none by over 4%. In narrower gaps the spin reaches further, and the errors are larger: for Se⁺ in Si, in PBEsol, 512 sites on a mesh changed the nearest Si's coupling by about 20%, and a weaker one by over a factor of two. Each PAW file was tested on a few small radicals or free ions, against all-electron X2C in PySCF in the same functional, with the coupling's operator by our own code. Each isotope below has VASP's error in a for the worst test with s-like spin, and for the worst with pure p or d spin, whose a comes from polarisation alone, where there was such a test. Those errors are percentages of the all-electron HSE06 value, and a positive one lies on the side away from zero. With p or d spin, much of r²SCAN's and PBEsol's difference from HSE06 in a is this error in the core's treatment, so b and the atoms' spins compare the functionals more fairly. The field gradients weren't tested in that way. Quadrupole couplings of B, Zn, Ga, Ge and In may be somewhat off. Searching 61 defects again, with three times the random moves, found a lower state at 7 of their 183 stable charges (4%).", "definitions": "Couplings are for H = S·A·I, with the state's whole spin S, and include the sign of the isotope's magnetic moment. The isotropic part a is the contact term. The axial part b is half of the dipolar principal value of largest size, so an axial tensor has a + 2b along its axis and a − b across it. At g = 2, 28.0 MHz splits a line by 1 mT. Vzz is the electric field gradient's principal value of largest size, and η is |Vxx − Vyy|/|Vzz|. In the methods other than HSE06, b and Vzz are from the principal values whose axes lie nearest to HSE06's. An atom's spin is the net spin, in electrons, of all the space that is nearer to it than to any other atom, so a vacancy's is shared among its neighbours. The parts by angular momentum are those within its PAW sphere, which misses much of a diffuse orbital and can take in some of a neighbour's. Places are in Å from the defect's middle. They and the axes are in the Cartesian frame of the primitive cell below. A small v is a vacancy.", "notes": ["The quadrupole coupling of Al may be somewhat too small, through its PAW file."], "structure_in_HSE06": {"in_words": "One C lies 0.81 Å from a 3-fold site of N, with 1 N at 1.54 Å, 2 Si at 1.93 Å and 1 Al at 2.26 Å. One Al lies on a 4-fold site of Si, with 3 N at 1.78 to 1.79 Å and 1 C at 2.26 Å. Those two atoms are 2.26 Å apart.", "atoms_as_element_x_y_z_spin": ["C 0.84 -0.64 0.40 0.60", "Al -0.84 0.64 -0.40 0.07", "N 0.75 -0.59 1.94 0.03", "N -0.67 1.52 -1.94 0.01", "N -2.13 -0.60 -0.40 0.05", "N -0.74 1.56 1.13 0.04", "Si 0.47 -2.39 -0.31 0.00", "Si 2.41 0.23 -0.31 0.01"]}, "spin_on_all_atoms_by_element": {"HSE06": {"Al": 0.07, "C": 0.6, "N": 0.28, "Si": 0.05}, "DD-PBE0": {"Al": 0.07, "C": 0.6, "N": 0.28, "Si": 0.05}, "r²SCAN": {"Al": 0.06, "C": 0.58, "N": 0.31, "Si": 0.05}, "PBEsol": {"Al": 0.06, "C": 0.49, "N": 0.38, "Si": 0.06}}, "isotopes": {"¹³C": {"I": "1/2", "γ/2π_MHz/T": 10.708, "natural_abundance_percent": 1.07, "tests_on_radicals": {"with s-like spin": {"all_electron_a_in_HSE06_MHz": 288, "VASP's_error_percent": {"HSE06": 1, "r²SCAN": 9, "PBEsol": 5}}, "with pure p spin": {"all_electron_a_in_HSE06_MHz": 83.2, "VASP's_error_percent": {"HSE06": 5, "r²SCAN": 40, "PBEsol": 19}}, "VASP's_error_in_b_in_HSE06_percent": 3}}, "²⁷Al": {"I": "5/2", "γ/2π_MHz/T": 11.103, "Q_barn": 0.1466, "natural_abundance_percent": 100.0, "tests_on_radicals": {"with s-like spin": {"all_electron_a_in_HSE06_MHz": 640, "VASP's_error_percent": {"HSE06": -1, "r²SCAN": -5, "PBEsol": 0}}, "with pure p spin": {"all_electron_a_in_HSE06_MHz": -118, "VASP's_error_percent": {"HSE06": 4, "r²SCAN": 11, "PBEsol": -4}}, "VASP's_error_in_b_in_HSE06_percent": 0}}, "²⁹Si": {"I": "1/2", "γ/2π_MHz/T": -8.465, "natural_abundance_percent": 4.6832, "tests_on_radicals": {"with s-like spin": {"all_electron_a_in_HSE06_MHz": -416, "VASP's_error_percent": {"HSE06": 1, "r²SCAN": -5, "PBEsol": 2}}, "with pure p spin": {"all_electron_a_in_HSE06_MHz": -145, "VASP's_error_percent": {"HSE06": 3, "r²SCAN": -15, "PBEsol": 8}}, "VASP's_error_in_b_in_HSE06_percent": -1}}, "¹⁴N": {"I": "1", "γ/2π_MHz/T": 3.078, "Q_barn": 0.02044, "natural_abundance_percent": 99.632, "tests_on_radicals": {"with s-like spin": {"all_electron_a_in_HSE06_MHz": 127, "VASP's_error_percent": {"HSE06": 2, "r²SCAN": 13, "PBEsol": 5}}, "with pure p spin": {"all_electron_a_in_HSE06_MHz": 26.2, "VASP's_error_percent": {"HSE06": 6, "r²SCAN": 67, "PBEsol": 22}}, "VASP's_error_in_b_in_HSE06_percent": 3}}}, "about_the_shells": "No symmetry was imposed on the runs. The approximate point group has those of the crystal's operations that keep the nearby atoms within 0.07 Å (0.2 Å in a flexible network, if its bonds match), and the main spins and their couplings within 15%, in HSE06 or on a mesh if one was run. Spins and tensors are averaged over it, since the supercell and its k-point often have less symmetry than the defect. Where they split like nuclei by more than that, the group found is too low. A shell is the nuclei of one element that lie about as far from the defect's middle and whose principal values match within about 5% of the largest, by symmetry or by chance. Its values are their mean, and its place, neighbours and axis are those of one of them. Only the defect's own atoms, those with the most spin and the most strongly coupled are given, and none that lies nearly as close to the defect's image in the next cell. The values are for one frozen structure, whose spin can be gathered on fewer atoms than ESR finds. A real centre that hops or tunnels between like distortions shows their average, and one on another of the host's sites may differ.", "approximate_point_group": "C1", "shells": [{"nucleus": "¹³C", "count": 1, "role": "the defect's own and the one with the most spin in HSE06", "place_Å": "0.84 -0.64 0.40", "neighbours": "1 N at 1.54 Å, 2 Si at 1.93 Å and 1 Al at 2.26 Å", "spin_on_each_atom": {"HSE06": 0.601, "DD-PBE0": 0.603, "r²SCAN": 0.581, "PBEsol": 0.495}, "spin_in_its_sphere_in_HSE06": {"s": 0.021, "p": 0.327}, "isotropic_a_MHz": {"HSE06": 68.3, "DD-PBE0": 67.5, "r²SCAN": 117, "PBEsol": 46.6}, "core's_part_of_a_in_HSE06_MHz": -68.6, "axial_b_MHz": {"HSE06": 59.7, "DD-PBE0": 59.9, "r²SCAN": 60.2, "PBEsol": 49.1}, "principal_values_in_HSE06_MHz": [188, 9.7, 7.35], "axis_of_b_in_HSE06": "0.82 -0.56 0.11"}, {"nucleus": "²⁷Al", "count": 1, "role": "the defect's own", "place_Å": "-0.84 0.64 -0.40", "from_the_nearest_atom_with_the_most_spin_Å": 2.26, "neighbours": "3 N at 1.78 to 1.79 Å and 1 C at 2.26 Å", "spin_on_each_atom": {"HSE06": 0.065, "DD-PBE0": 0.065, "r²SCAN": 0.06, "PBEsol": 0.057}, "spin_in_its_sphere_in_HSE06": {"s": 0.002, "p": 0.019, "d": 0.014}, "isotropic_a_MHz": {"HSE06": 8.78, "DD-PBE0": 9.07, "r²SCAN": 11.3, "PBEsol": 20.6}, "axial_b_MHz": {"HSE06": 9.96, "DD-PBE0": 10.0, "r²SCAN": 9.1, "PBEsol": 8.12}, "principal_values_in_HSE06_MHz": [28.7, -1.58, -0.78], "axis_of_b_in_HSE06": "0.77 -0.61 0.17", "quadrupole_coupling_eQVzz/h_MHz": {"HSE06": 22.3, "DD-PBE0": 22.4, "r²SCAN": 21.1, "PBEsol": 20.1}, "η_in_HSE06": 0.19}, {"nucleus": "²⁹Si", "count": 1, "place_Å": "-0.75 0.55 2.46", "from_the_nearest_atom_with_the_most_spin_Å": 2.86, "neighbours": "4 N at 1.67 to 1.96 Å", "spin_on_each_atom": {"HSE06": 0.018, "DD-PBE0": 0.018, "r²SCAN": 0.018, "PBEsol": 0.018}, "spin_in_its_sphere_in_HSE06": {"s": 0.003, "p": 0.01, "d": 0.001}, "isotropic_a_MHz": {"HSE06": -29.0, "DD-PBE0": -29.2, "r²SCAN": -31.8, "PBEsol": -28.9}, "axial_b_MHz": {"HSE06": -3.7, "DD-PBE0": -3.72, "r²SCAN": -3.67, "PBEsol": -3.56}, "principal_values_in_HSE06_MHz": [-36.4, -25.7, -24.9], "axis_of_b_in_HSE06": "0.82 -0.53 -0.21"}, {"nucleus": "²⁹Si", "count": 1, "place_Å": "0.47 -2.39 -0.31", "from_the_nearest_atom_with_the_most_spin_Å": 1.93, "neighbours": "3 N at 1.71 to 1.73 Å and 1 C at 1.93 Å", "spin_on_each_atom": {"HSE06": 0.002, "DD-PBE0": 0.002, "r²SCAN": -0.001, "PBEsol": 0.004}, "spin_in_its_sphere_in_HSE06": {"s": -0.002, "p": -0.003, "d": 0.004}, "isotropic_a_MHz": {"HSE06": 21.1, "DD-PBE0": 21.1, "r²SCAN": 21.2, "PBEsol": 16.2}, "axial_b_MHz": {"HSE06": -1.86, "DD-PBE0": -1.87, "r²SCAN": -1.67, "PBEsol": -1.55}, "principal_values_in_HSE06_MHz": [23.6, 22.2, 17.4], "axis_of_b_in_HSE06": "0.48 0.59 0.65"}, {"nucleus": "²⁹Si", "count": 1, "place_Å": "2.41 0.19 2.47", "from_the_nearest_atom_with_the_most_spin_Å": 2.72, "neighbours": "4 N at 1.70 to 1.90 Å", "spin_on_each_atom": {"HSE06": 0.009, "DD-PBE0": 0.009, "r²SCAN": 0.009, "PBEsol": 0.009}, "spin_in_its_sphere_in_HSE06": {"s": 0.002, "p": 0.004, "d": 0.001}, "isotropic_a_MHz": {"HSE06": -15.1, "DD-PBE0": -15.2, "r²SCAN": -15.6, "PBEsol": -14.9}, "axial_b_MHz": {"HSE06": -1.95, "DD-PBE0": -1.95, "r²SCAN": -1.96, "PBEsol": -1.92}, "principal_values_in_HSE06_MHz": [-19.0, -13.3, -13.1], "axis_of_b_in_HSE06": "0.72 0.59 0.36"}, {"nucleus": "¹⁴N", "count": 1, "place_Å": "2.09 -3.00 -0.39", "from_the_nearest_atom_with_the_most_spin_Å": 2.79, "neighbours": "3 Si at 1.73 to 1.74 Å", "spin_on_each_atom": {"HSE06": 0.063, "DD-PBE0": 0.063, "r²SCAN": 0.069, "PBEsol": 0.072}, "spin_in_its_sphere_in_HSE06": {"s": 0.004, "p": 0.045}, "isotropic_a_MHz": {"HSE06": 9.51, "DD-PBE0": 9.49, "r²SCAN": 10.6, "PBEsol": 7.55}, "core's_part_of_a_in_HSE06_MHz": -3.3, "axial_b_MHz": {"HSE06": 3.52, "DD-PBE0": 3.5, "r²SCAN": 3.81, "PBEsol": 3.65}, "principal_values_in_HSE06_MHz": [16.5, 6.03, 5.96], "axis_of_b_in_HSE06": "-0.08 0.98 0.17", "quadrupole_coupling_eQVzz/h_MHz": {"HSE06": -2.06, "DD-PBE0": -2.07, "r²SCAN": -1.96, "PBEsol": -1.85}, "η_in_HSE06": 0.06}, {"nucleus": "¹⁴N", "count": 1, "place_Å": "-2.13 -0.60 -0.40", "from_the_nearest_atom_with_the_most_spin_Å": 3.07, "neighbours": "2 Si at 1.71 Å and 1 Al at 1.79 Å", "spin_on_each_atom": {"HSE06": 0.054, "DD-PBE0": 0.054, "r²SCAN": 0.059, "PBEsol": 0.072}, "spin_in_its_sphere_in_HSE06": {"s": 0.004, "p": 0.038}, "isotropic_a_MHz": {"HSE06": 9.52, "DD-PBE0": 9.49, "r²SCAN": 10.6, "PBEsol": 8.62}, "core's_part_of_a_in_HSE06_MHz": -2.73, "axial_b_MHz": {"HSE06": 2.94, "DD-PBE0": 2.92, "r²SCAN": 3.2, "PBEsol": 3.61}, "principal_values_in_HSE06_MHz": [15.4, 6.64, 6.52], "axis_of_b_in_HSE06": "0.95 -0.30 0.10", "quadrupole_coupling_eQVzz/h_MHz": {"HSE06": -1.62, "DD-PBE0": -1.63, "r²SCAN": -1.53, "PBEsol": -1.4}, "η_in_HSE06": 0.64}, {"nucleus": "²⁹Si", "count": 1, "place_Å": "2.41 0.23 -0.31", "from_the_nearest_atom_with_the_most_spin_Å": 1.93, "neighbours": "3 N at 1.71 to 1.73 Å and 1 C at 1.93 Å", "spin_on_each_atom": {"HSE06": 0.008, "DD-PBE0": 0.008, "r²SCAN": 0.005, "PBEsol": 0.008}, "spin_in_its_sphere_in_HSE06": {"s": -0.001, "p": 0.001, "d": 0.004}, "isotropic_a_MHz": {"HSE06": 7.36, "DD-PBE0": 7.25, "r²SCAN": 8.49, "PBEsol": 4.0}, "axial_b_MHz": {"HSE06": -2.4, "DD-PBE0": -2.42, "r²SCAN": -2.1, "PBEsol": -2.04}, "principal_values_in_HSE06_MHz": [10.3, 9.27, 2.56], "axis_of_b_in_HSE06": "0.68 0.71 -0.18"}], "agreement_between_methods": {"about": "Each is against HSE06. The overlap is 1 − Σ|s − s′|/Σ(|s| + |s′|) over all atoms, and is 1 where their spins are the same. The counts and the mean are over the shells above that have a principal value of 5 MHz or more in HSE06, and the mean is of the changes' sizes, in the principal value whose axis lies nearest to that of HSE06's largest. DD-PBE0 has nearly HSE06's share of exact exchange in this host, so their agreement is little test.", "DD-PBE0": {"overlap_of_the_atoms'_spins": 1.0, "shells_with_the_same_sign_of_a": "8 of 8", "same_strongest_shell": true, "mean_change_in_the_largest_principal_value_percent": 1}, "r²SCAN": {"overlap_of_the_atoms'_spins": 0.97, "shells_with_the_same_sign_of_a": "8 of 8", "same_strongest_shell": true, "mean_change_in_the_largest_principal_value_percent": 9}, "PBEsol": {"overlap_of_the_atoms'_spins": 0.89, "shells_with_the_same_sign_of_a": "8 of 8", "same_strongest_shell": true, "mean_change_in_the_largest_principal_value_percent": 16}}, "host_crystal": {"space_group": "P6_3/m", "primitive_cell_Å": ["0.0000 0.0000 -2.9061", "3.8027 -6.5865 0.0000", "-7.6055 0.0000 0.0000"], "supercell_matrix": [[0, 2, 1], [0, 1, -1], [-4, -1, 0]], "nearest_image_Å": 13.2}, "run_times": ["a rough start in PBEsol or PBEsol+U, an HSE06 relaxation, and the couplings in HSE06 and then in the three other methods, in VASP (168 atoms): 2,884 s on 16 vCPUs (AMD EPYC)."]}